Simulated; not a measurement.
{"formula": "La2NiSnO6", "space_group": "R-3", "property": "magnetic ground state among collinear orders", "method": {"name": "r²SCAN+U (U = 2.4 eV on Ni)", "program": "dft", "known_error": "On oxides and halides with a U in our tests, it told rightly whether a magnet has a net moment or is an antiferromagnet in 158 of 184, missed measured ordered moments by 0.3 μB on average, and gave an order to 10 of 11 that really have none. Its competing phases and elements may have used any of our builds. Put on one zero, their energies agreed within 0.13 meV per atom in nine of ten, but about one magnetic run in fifty ended in another state."}, "notes": ["The moments are spins alone, and a site's is that within a sphere whose radius is about 0.4 of its atom's shortest bond.", "The values with spin–orbit coupling rest on a further run, with no atom moved and the spins started along c. All the others leave it out.", "In our tests on oxides of divalent Mn or Ni, the gap in r²SCAN with a U was mostly too narrow, by up to 1.8 eV."], "caution": "Some of these results are doubtful; see the notes after them.", "values": {"magnetic_order": "antiferromagnetic", "kind_of_order_is_decided_in_this_method": true, "net_moment_μB_per_formula_unit": 0.0, "site_moments_μB": {"Ni": [1.7, -1.7], "O": [0.03, -0.03]}, "with_spin_orbit": {"sizes_of_spin_moments_μB": {"Ni": 1.7}}, "without_it_on_the_same_k_points": {"sizes_of_spin_moments_μB": {"Ni": 1.7}}, "list_of_orders": [{"order": "the ground state's order (spins opposed in 2/3 of the Ni–Ni pairs at 5.61 Å)", "energy_meV_per_magnetic_atom": -5.8}, {"order": "spins opposed in all of the Ni–Ni pairs at 5.61 Å", "energy_meV_per_magnetic_atom": -5.5}, {"order": "spins opposed in 1/3 of the Ni–Ni pairs at 5.61 Å", "energy_meV_per_magnetic_atom": -3.8}, {"order": "parallel spins", "energy_meV_per_magnetic_atom": 0}]}, "structure": {"cell": {"a": 5.72, "c": 13.615}, "sites": [["La", "6c", 0, 0, 0.249], ["Ni", "3a", 0, 0, 0], ["Sn", "3b", 0, 0, 0.5], ["O", "18f", 0.0032, 0.4174, 0.2503]], "relaxed_in": "r²SCAN+U (U = 2.4 eV on Ni)", "starting_structure": "a calculated one from the Alexandria database"}, "ground_state": {"method": "r²SCAN+U", "program": "dft", "energy_above_hull_meV_per_atom": 20}, "notes_on_the_results": {"notes": ["By their coarse meshes of k-points, the list's energies can be several meV off.", "Another structure of this formula, one from Alexandria in space group P2_1/c, lies 16 meV per atom below the crystal.", "Spins are opposed in 2/3 of the Ni–Ni pairs at 5.61 Å and in 2/3 at 5.72 Å. The spins form alternating (012) layers, 4.0 Å apart.", "This is the lowest state found from five collinear starts. The list's distances and energies, per Ni, are from rougher runs with fewer k-points, on the structure relaxed from parallel spins. With the full k-points, and relaxed only where that promised a gain, this state lies 5.8 meV per Ni below parallel spins. Relaxing this order promised next to no gain, so its structure is the one to which the parallel start relaxed. In rougher runs, whose k-points may differ, another magnetic order lies only 0.4 meV per Ni above the one that is given, and has a gap in r²SCAN+U that is about 0.4 eV wider. The list leaves out the state without moments, which lies at +2396."]}}